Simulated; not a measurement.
{"material": "R-3c Zr₃O(10-11) on Pnma PtSi(011)", "family": "joints between two conductors", "design": {"substrate": "PtSi", "film": "Zr3O", "fit": 1}, "method": "One abrupt interface between two stoichiometric slabs in vacuum, at 0 K, with the film strained to the substrate. Indices are on the axes of each space group's standard setting. Each crystal was relaxed beforehand in r²SCAN+rVV10 in VASP. The learned potential PET-MAD ranked its faces and endings, and with D3 chose the arrangement, and but for magnetic metals and some other magnets set the film's thinning and inner displacements and each slab's far face, which DFT holds as they are. r²SCAN+rVV10 in our DFT code (PAW, 480 eV, dipole correction) relaxed up to 6 Å on each side of the interface, and the same atoms of each slab alone, for up to three pairs of endings. The values are those of the pair with the highest work of separation less the cost of its two cuts, which is the potential's less what the bare slabs gain in DFT.", "check_against_measurements": {"summary": "The works were compared with published values for 30 pairs. The 6 pairs of solid elements, whose values rest on estimated surface energies, were 0.27 J/m² off (root mean square), but the 24 of a metal on a carbide, nitride or boride, mostly measured as liquid drops and then raised by 28% (the median by which the solid metals' calculated surface energies exceed their liquids' measured surface tensions), were 1.3 J/m² too high on average, and their differences hardly beat predicting none (1.15 against 1.26 J/m²). The work functions of 41 faces, nearly all of elements, were 0.31 eV off, and 0.11 eV too low on average. Works between other compounds, and the distance, are unchecked. About a fifth of the library was added after this comparison: most of its magnets, ordered alloys and semimetals, every crystal of over 24 atoms, and those with Pr, Nd or a noble gas.", "properties": {"work of separation": {"bar": "missed, with an error in a change of 1.18 J/m², against a bar of 0.45 and 1.44 for predicting no change", "least_change_taken_as_resolved": "1.45 J/m²"}, "contact potential": {"bar": "missed, with an error in a change of 0.41 eV, against a bar of 0.30 and 0.82 for predicting no change", "least_change_taken_as_resolved": "0.45 eV"}}}, "warnings": ["Nothing tests how far the two crystals would react in time, or whether this interface could be grown. Other faces, endings or oxygen contents can give very different values."], "caution": "Some of these results are doubtful; see the notes after them.", "substrate": {"formula": "PtSi", "space_group": "Pnma", "lattice_lengths_A": [5.611, 3.606, 5.932], "face": "(011)", "cells_in_the_ending": 1, "outer_planes_before_relaxing": "Si₂, Pt₂ at 0.9 Å, Pt₂ at 1.2 Å, Si₂ at 2.1 Å", "on_the_relaxed_bare_face": "each element's outermost atom lies at a depth of 0.0 Å for Si and 1.0 Å for Pt", "bare_work_function_eV": 5.02}, "film": {"formula": "Zr3O", "space_group": "R-3c", "lattice_lengths_A": [5.644, 5.644, 15.541], "face": "(10-11)", "cells_in_the_ending": 1, "outer_planes_before_relaxing": "Zr, Zr at 0.7 Å, O at 1.2 Å, Zr at 1.6 Å", "on_the_relaxed_bare_face": "each element's outermost atom lies at a depth of 0.0 Å for Zr and 1.0 Å for O", "note": "The lattice lengths are the unstrained crystal's, and the bare levels the strained film's.", "bare_work_function_eV": 3.25}, "fit": "4 cells of Zr₃O(10-11) on 3 of PtSi(011), with [1-210] along [100], in 116.8 Å² and 176 atoms; the film is strained by −0.6% and −4.1% in the plane and +2.4% along its normal", "values": {"work_of_separation_J_per_m2": 3.53, "shortest_distance_across_A": 2.61, "contact_potential_eV": -1.77}, "standard_errors": {}, "definitions": {"work_of_separation_J_per_m2": "The energy to part the interface into two relaxed slabs, with the film still strained.", "shortest_distance_across_A": "The shortest distance between an atom of the substrate and one of the film.", "contact_potential_eV": "The film's work function less the substrate's, on the bare faces that join."}, "search": ["the learned potential PET-MAD, with D3's dispersion, relaxed 48 placings of 3 pairs of endings, and has a work of separation of 3.74 J/m² for this one", "PtSi ends, before relaxing and in one cell of its face, in Si₂, Pt₂ at 0.9 Å, Pt₂ at 1.2 Å, Si₂ at 2.1 Å", "Zr₃O ends, before relaxing and in one cell of its face, in Zr, Zr at 0.7 Å, O at 1.2 Å, Zr at 1.6 Å"], "other_endings": ["in the same DFT with Zr₃O ending in O, Zr at 0.4 Å, Zr at 1.2 Å, Zr at 1.9 Å, which ranks 0.41 J/m² behind: contact potential −1.39 eV and work of separation 3.26 J/m², with a bare work function of 3.63 eV for Zr₃O and O–Si nearest across (its joined cell's furthest atom, of O, moved 2.41 Å; less sure, for a rearranged joined cell and the start of a reaction or of mixing)", "in the same DFT with Zr₃O ending in Zr, O at 0.4 Å, Zr at 0.9 Å, Zr at 1.6 Å, which ranks 0.78 J/m² behind: contact potential −1.94 eV and work of separation 2.74 J/m², with a bare work function of 3.08 eV for Zr₃O and Zr–Si nearest across (its joined cell's furthest atom, of Zr, moved 0.55 Å)"], "bonding": "shortest distance across 2.61 Å (Zr–Si, the film's atom first); contacts within 1.17 times their covalent radii and 0.7 Å of both atoms' shortest: Zr–Si 22.3 per nm² at 2.61–3.34 Å, Zr–Pt 21.4 per nm² at 2.71–3.34 Å", "structure": {"cell_A": [[5.611, 0.0, 0.0], [0.0, 20.825, 0.0], [0.0, 0.0, 38.4]], "symbols": "Si Si Pt Pt Pt Pt Si Si Si Si Pt Pt Pt Pt Si Si Si Si Pt Pt Pt Pt Si Si Si Si Pt Pt Pt Pt Si Si Si Si Pt Pt Pt Pt Si Si Si Si Pt Pt Pt Pt Si Si Si Si Pt Pt Pt Pt Si Si Si Si Pt Pt Pt Pt Si Si Si Si Pt Pt Pt Pt Si Si Si Si Pt Pt Pt Pt Si Si Si Si Pt Pt Pt Pt Si Si Si Si Pt Pt Pt Pt Si Si Zr O Zr Zr Zr O Zr Zr Zr O Zr Zr Zr O Zr Zr Zr O Zr Zr Zr O Zr Zr Zr O Zr Zr Zr O Zr Zr Zr O Zr Zr Zr O Zr Zr Zr O Zr Zr Zr O Zr Zr Zr O Zr Zr Zr O Zr Zr Zr O Zr Zr Zr O Zr Zr Zr O Zr Zr Zr O Zr Zr Zr O Zr Zr Zr O Zr Zr", "substrate_atoms": 96, "positions_from_the_learned_potential_A": [[4.64, 3.05, 7.67], [3.78, 6.52, 7.67], [2.8, 1.65, 8.48], [5.61, 5.12, 8.48], [2.85, 4.51, 8.71], [5.57, 1.03, 8.72], [1.01, 3.09, 9.45], [1.79, 6.56, 9.45], [4.58, 4.79, 10.6], [3.84, 1.32, 10.6], [2.81, 3.37, 11.47], [5.61, 6.84, 11.47], [2.78, 6.26, 11.73], [0.02, 2.78, 11.73], [0.99, 4.84, 12.6], [1.81, 1.37, 12.6], [4.62, 6.56, 13.66], [3.8, 3.1, 13.66], [2.81, 5.16, 14.49], [5.61, 1.71, 14.49], [2.81, 1.12, 14.81], [0.01, 4.58, 14.85], [0.9, 6.65, 15.74], [1.81, 3.19, 15.7], [4.61, 1.36, 16.72], [3.85, 4.81, 16.7], [2.77, 20.81, 17.54], [5.59, 3.43, 17.58], [2.83, 2.96, 17.99], [5.47, 6.45, 18.08], [1.2, 1.39, 18.65], [1.58, 4.85, 18.86], [4.64, 9.99, 7.67], [3.78, 13.47, 7.67], [2.8, 8.59, 8.48], [5.61, 12.06, 8.48], [2.85, 11.45, 8.71], [5.57, 7.98, 8.72], [1.01, 10.03, 9.45], [1.79, 13.5, 9.45], [4.58, 11.73, 10.6], [3.84, 8.26, 10.6], [2.81, 10.31, 11.47], [5.61, 13.78, 11.47], [2.78, 13.2, 11.73], [0.02, 9.73, 11.73], [0.99, 11.78, 12.6], [1.81, 8.31, 12.6], [4.68, 13.54, 13.7], [3.81, 10.02, 13.66], [2.89, 12.08, 14.51], [5.6, 8.63, 14.5], [2.78, 8.05, 14.76], [0.08, 11.5, 14.83], [1.06, 13.6, 15.6], [1.86, 10.08, 15.75], [4.56, 8.29, 16.69], [3.9, 11.73, 16.73], [2.71, 6.77, 17.26], [0.14, 10.41, 17.56], [2.94, 9.76, 17.98], [0.1, 13.31, 17.81], [4.89, 8.73, 19.14], [1.91, 11.96, 18.77], [4.64, 16.93, 7.67], [3.78, 20.41, 7.67], [2.8, 15.53, 8.48], [5.61, 19.0, 8.48], [2.85, 18.39, 8.71], [5.57, 14.92, 8.72], [1.01, 16.97, 9.45], [1.79, 20.44, 9.45], [4.58, 18.67, 10.6], [3.84, 15.2, 10.6], [2.81, 17.25, 11.47], [5.61, 20.72, 11.47], [2.78, 20.14, 11.73], [0.02, 16.67, 11.73], [0.99, 18.73, 12.6], [1.81, 15.25, 12.6], [4.61, 20.47, 13.65], [3.84, 16.97, 13.66], [2.8, 19.05, 14.41], [0.01, 15.67, 14.66], [2.85, 14.94, 14.69], [5.6, 18.53, 14.86], [1.03, 20.55, 15.64], [1.82, 17.04, 15.54], [4.82, 15.43, 16.96], [3.85, 18.65, 16.7], [2.93, 13.83, 17.39], [5.37, 16.9, 19.05], [2.85, 16.65, 17.61], [5.49, 20.08, 17.72], [1.33, 15.06, 18.96], [1.68, 18.67, 18.24], [1.73, 5.15, 30.73], [2.77, 0.99, 30.47], [1.1, 2.22, 30.02], [4.7, 4.59, 29.31], [3.8, 1.77, 28.6], [0.03, 2.93, 28.14], [1.84, 4.13, 27.69], [0.95, 1.27, 26.96], [4.65, 3.62, 26.21], [2.81, 4.83, 25.77], [3.78, 0.84, 25.28], [1.83, 3.19, 24.54], [0.95, 0.33, 23.81], [2.77, 1.58, 23.33], [4.58, 2.82, 22.79], [1.13, 5.08, 22.0], [1.79, 2.21, 21.35], [5.57, 3.36, 20.96], [4.09, 4.73, 20.07], [4.46, 1.53, 19.76], [4.54, 20.77, 30.73], [5.57, 16.61, 30.47], [3.9, 17.84, 30.02], [1.89, 20.21, 29.31], [1.0, 17.39, 28.6], [2.84, 18.55, 28.14], [4.64, 19.75, 27.69], [3.76, 16.89, 26.96], [1.85, 19.23, 26.21], [0.01, 20.45, 25.77], [0.98, 16.4, 25.3], [4.73, 18.76, 24.65], [3.74, 15.94, 23.74], [0.07, 17.11, 23.42], [1.94, 18.36, 23.08], [3.81, 20.78, 22.25], [4.92, 18.03, 21.58], [3.06, 19.06, 21.28], [1.35, 20.17, 20.44], [2.32, 17.27, 20.33], [1.73, 15.56, 30.73], [2.77, 11.4, 30.47], [1.1, 12.63, 30.02], [4.7, 15.0, 29.31], [3.8, 12.19, 28.6], [0.03, 13.34, 28.14], [1.84, 14.54, 27.69], [0.95, 11.68, 26.96], [4.65, 14.03, 26.21], [2.81, 15.25, 25.77], [3.78, 11.24, 25.33], [1.86, 13.58, 24.61], [0.97, 10.75, 23.86], [2.8, 11.94, 23.41], [4.61, 13.15, 22.94], [0.88, 15.44, 22.12], [1.83, 12.64, 21.5], [5.57, 13.67, 21.12], [3.89, 14.75, 20.06], [4.6, 11.88, 19.89], [4.54, 10.36, 30.73], [5.57, 6.19, 30.47], [3.9, 7.42, 30.02], [1.89, 9.8, 29.31], [1.0, 6.98, 28.6], [2.84, 8.13, 28.14], [4.64, 9.33, 27.69], [3.76, 6.47, 26.96], [1.85, 8.82, 26.21], [0.01, 10.04, 25.77], [0.99, 6.0, 25.28], [4.71, 8.35, 24.63], [3.83, 5.51, 23.83], [0.05, 6.68, 23.38], [1.87, 7.91, 23.01], [3.82, 10.27, 22.31], [4.75, 7.42, 21.49], [2.9, 8.65, 21.3], [1.28, 9.95, 20.52], [2.1, 7.28, 19.84]], "relaxed_positions_A": [[4.64, 3.05, 7.67], [3.78, 6.52, 7.67], [2.8, 1.65, 8.48], [5.61, 5.12, 8.48], [2.85, 4.51, 8.71], [5.57, 1.03, 8.72], [1.01, 3.09, 9.45], [1.79, 6.56, 9.45], [4.58, 4.79, 10.6], [3.84, 1.32, 10.6], [2.81, 3.37, 11.47], [5.61, 6.84, 11.47], [2.78, 6.26, 11.73], [0.02, 2.78, 11.73], [0.99, 4.84, 12.6], [1.81, 1.37, 12.6], [4.6, 6.56, 13.66], [3.8, 3.11, 13.67], [2.82, 5.16, 14.52], [5.59, 1.71, 14.54], [2.8, 1.12, 14.81], [0.02, 4.59, 14.85], [0.91, 6.66, 15.77], [1.81, 3.18, 15.74], [4.58, 1.36, 16.76], [3.89, 4.82, 16.74], [2.76, 20.81, 17.53], [5.61, 3.4, 17.58], [2.83, 2.96, 18.02], [5.49, 6.46, 18.08], [1.23, 1.4, 18.72], [1.58, 4.88, 18.88], [4.64, 9.99, 7.67], [3.78, 13.47, 7.67], [2.8, 8.59, 8.48], [5.61, 12.06, 8.48], [2.85, 11.45, 8.71], [5.57, 7.98, 8.72], [1.01, 10.03, 9.45], [1.79, 13.5, 9.45], [4.58, 11.73, 10.6], [3.84, 8.26, 10.6], [2.81, 10.31, 11.47], [5.61, 13.78, 11.47], [2.78, 13.2, 11.73], [0.02, 9.73, 11.73], [0.99, 11.78, 12.6], [1.81, 8.31, 12.6], [4.68, 13.56, 13.72], [3.81, 10.05, 13.66], [2.91, 12.1, 14.57], [5.59, 8.62, 14.49], [2.77, 8.08, 14.8], [0.1, 11.5, 14.81], [1.06, 13.59, 15.63], [1.86, 10.1, 15.79], [4.56, 8.31, 16.7], [3.91, 11.73, 16.77], [2.73, 6.76, 17.3], [0.14, 10.44, 17.56], [2.93, 9.76, 18.02], [0.11, 13.35, 17.84], [4.9, 8.75, 19.14], [1.9, 11.97, 18.78], [4.64, 16.93, 7.67], [3.78, 20.41, 7.67], [2.8, 15.53, 8.48], [5.61, 19.0, 8.48], [2.85, 18.39, 8.71], [5.57, 14.92, 8.72], [1.01, 16.97, 9.45], [1.79, 20.44, 9.45], [4.58, 18.67, 10.6], [3.84, 15.2, 10.6], [2.81, 17.25, 11.47], [5.61, 20.72, 11.47], [2.78, 20.14, 11.73], [0.02, 16.67, 11.73], [0.99, 18.73, 12.6], [1.81, 15.25, 12.6], [4.61, 20.49, 13.66], [3.85, 17.0, 13.67], [2.81, 19.06, 14.45], [0.01, 15.67, 14.69], [2.83, 14.97, 14.69], [5.61, 18.53, 14.84], [1.03, 20.54, 15.7], [1.82, 17.06, 15.57], [4.84, 15.46, 17.0], [3.88, 18.69, 16.73], [2.94, 13.82, 17.39], [5.39, 16.96, 19.15], [2.89, 16.7, 17.64], [5.5, 20.11, 17.81], [1.37, 15.12, 18.97], [1.62, 18.62, 18.34], [1.7, 5.19, 30.79], [2.73, 1.03, 30.53], [1.07, 2.26, 30.08], [4.66, 4.63, 29.36], [3.77, 1.81, 28.66], [0.0, 2.97, 28.19], [1.81, 4.17, 27.75], [0.92, 1.31, 27.02], [4.62, 3.66, 26.27], [2.78, 4.88, 25.82], [3.74, 0.89, 25.33], [1.82, 3.25, 24.58], [0.91, 0.37, 23.84], [2.74, 1.63, 23.38], [4.56, 2.87, 22.83], [1.08, 5.12, 22.09], [1.8, 2.27, 21.4], [5.55, 3.37, 20.98], [4.11, 4.76, 20.07], [4.47, 1.56, 19.83], [4.51, 20.81, 30.79], [5.54, 16.65, 30.53], [3.87, 17.88, 30.08], [1.86, 20.25, 29.36], [0.97, 17.43, 28.66], [2.81, 18.59, 28.19], [4.61, 19.79, 27.75], [3.73, 16.93, 27.02], [1.82, 19.28, 26.27], [-0.02, 20.49, 25.82], [0.95, 16.45, 25.35], [4.72, 18.8, 24.69], [3.72, 15.99, 23.79], [0.06, 17.14, 23.44], [1.96, 18.39, 23.14], [3.78, 20.84, 22.32], [4.97, 18.15, 21.62], [3.09, 19.09, 21.29], [1.39, 20.19, 20.5], [2.43, 17.26, 20.42], [1.7, 15.6, 30.79], [2.73, 11.44, 30.53], [1.07, 12.67, 30.08], [4.66, 15.04, 29.36], [3.77, 12.23, 28.66], [0.0, 13.38, 28.19], [1.81, 14.58, 27.75], [0.92, 11.72, 27.02], [4.62, 14.07, 26.27], [2.78, 15.29, 25.82], [3.74, 11.28, 25.38], [1.83, 13.64, 24.65], [0.92, 10.79, 23.91], [2.76, 11.98, 23.46], [4.55, 13.21, 22.96], [0.85, 15.47, 22.19], [1.82, 12.67, 21.54], [5.54, 13.67, 21.14], [3.99, 14.72, 19.98], [4.58, 11.91, 19.97], [4.51, 10.4, 30.79], [5.54, 6.23, 30.53], [3.87, 7.47, 30.08], [1.86, 9.84, 29.36], [0.97, 7.02, 28.66], [2.81, 8.17, 28.19], [4.61, 9.37, 27.75], [3.73, 6.51, 27.02], [1.82, 8.86, 26.27], [-0.02, 10.08, 25.82], [0.96, 6.04, 25.33], [4.69, 8.38, 24.67], [3.8, 5.56, 23.86], [0.05, 6.71, 23.4], [1.86, 7.97, 23.05], [3.79, 10.33, 22.37], [4.76, 7.47, 21.52], [2.9, 8.67, 21.33], [1.29, 9.99, 20.52], [2.13, 7.32, 19.88]], "largest_force_eV_per_A": 0.035}, "notes_on_the_results": {"warnings": ["The joined cell has rearranged, moving an atom of Si in PtSi by 1.7 Å, and another search could end elsewhere."]}, "run_times": ["structure search with the learned potential PET-MAD and D3 (176 atoms): 324 s on 16 vCPUs (Intel Xeon).", "r²SCAN+rVV10 relaxation of a slab in our DFT code, 7 runs (80 to 176 atoms): 160 to 2,123 s each on 16 vCPUs (AMD EPYC).", "r²SCAN+rVV10 single point of a slab in our DFT code, 7 runs (80 to 176 atoms): 95 to 606 s each on 16 vCPUs (AMD EPYC)."]}